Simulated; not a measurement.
{"formula": "C6H6CdN4O4", "space_group": "P-1", "property": "Seebeck coefficient against doping and temperature", "of": {"carriers": "electrons"}, "method": {"name": "Boltzmann equation at a constant relaxation time, on HSE06's bands with spin–orbit coupling, as our own script fitted them to its levels and r²SCAN's", "program": "The DFT code and BoltzTraP2 26.3.1", "known_error": "In our only tests with gaps over 1 eV in r²SCAN, on three oxides and TiCoSb, whose gaps reach 2.2 eV, it fell short of all 14 measured coefficients, typically by a third. Our checks add no k-points between the lines that a note describes, so a value can occasionally be off by several times what they show, above all where many bands cross near an edge, as in a supercell."}, "notes": ["Each mass is that of one parabolic band with as many electrons and the same conductivity or Seebeck coefficient.", "The values without an axis are for grains of all orientations side by side. In so low a symmetry the axes are the conductivity's principal ones, which are found anew at each doping and temperature.", "While one sign of carrier conducts, the coefficient depends on how the relaxation time changes with energy, and not on its length. The second set of values has scattering in proportion to the density of states, which in doped crystals missed measurements by more, nearly always falling short, and sometimes had the wrong sign.", "The highest power factor is sought among the dopings of 10¹⁷ to 10²¹ per cm³ that give the coefficient the carriers' own sign, and leave the Fermi level within 0.5 eV of the gap.", "Doping only moves the Fermi level in the static crystal's bands, which is crude at 10²¹ per cm³. Phonon drag and polarons are left out, and whether the crystal can be so doped or so heated isn't calculated.", "The remaining notes are on the crystal's structure and ground state.", "r²SCAN makes azides too stable beside N₂. So an azide can seem stable though the real one would release energy by giving off N₂.", "The gap in r²SCAN+rVV10 is typically 20 to 30% too narrow, by our tests."], "caution": "Some of these results are doubtful; see the notes after them.", "structure": {"cell": {"a": 6.56, "b": 7.798, "c": 9.325, "alpha": 98.6, "beta": 99.16, "gamma": 106.94}, "sites": [["Cd", "1a", 0, 0, 0], ["Cd", "1c", 0, 0.5, 0], ["C", "2i", 0.1487, 0.3312, 0.2794], ["C", "2i", 0.1889, 0.2664, 0.5365], ["C", "2i", 0.2077, 0.3937, 0.4453], ["C", "2i", 0.2285, 0.3232, 0.6881], ["C", "2i", 0.2759, 0.5789, 0.512], ["C", "2i", 0.3111, 0.6313, 0.664], ["O", "2i", 0.0484, 0.1626, 0.2309], ["O", "2i", 0.2007, 0.4517, 0.2039], ["O", "2i", 0.3108, 0.5549, 0.8939], ["O", "2i", 0.3598, 0.1327, 0.988], ["N", "2i", 0.1185, 0.7968, 0.1213], ["N", "2i", 0.2917, 0.8626, 0.2057], ["N", "2i", 0.2828, 0.5035, 0.7492], ["N", "2i", 0.4596, 0.9285, 0.2864], ["H", "2i", 0.145, 0.1221, 0.4886], ["H", "2i", 0.2174, 0.234, 0.7665], ["H", "2i", 0.2997, 0.6833, 0.4459], ["H", "2i", 0.3589, 0.7719, 0.7231], ["H", "2i", 0.4022, 0.0816, 0.9007], ["H", "2i", 0.4697, 0.2549, 0.0296]], "relaxed_in": "r²SCAN+rVV10", "starting_structure": "a measured one from the Crystallography Open Database"}, "values": {"net_doping_per_cm3": [1e+18, 1e+19, 1e+20, 1e+21], "seebeck_coefficient_microvolt_per_K": {"300 K": [-701, -502, -304, -101], "600 K": [-733, -535, -335, -129], "900 K": [-762, -564, -365, -166]}, "seebeck_coefficient_with_scattering_by_density_of_states_microvolt_per_K": {"300 K": [-671, -472, -276, -94], "600 K": [-751, -553, -356, -168], "900 K": [-815, -616, -419, -233]}, "seebeck_coefficient_by_axis_microvolt_per_K": {"best conducting": {"300 K": [-705, -507, -308, -102], "600 K": [-726, -527, -328, -115], "900 K": [-736, -538, -338, -127]}, "second": {"300 K": [-679, -481, -283, -100], "600 K": [-776, -578, -382, -205], "900 K": [-864, -666, -469, -281]}, "third": {"300 K": [-699, -500, -302, -90], "600 K": [-724, -525, -324, -102], "900 K": [-723, -524, -324, -108]}}, "conductivity_over_relaxation_time_1e18_per_ohm_m_s": {"300 K": [0.004, 0.04, 0.39, 3.1], "600 K": [0.0024, 0.024, 0.24, 1.9], "900 K": [0.0018, 0.018, 0.18, 1.6]}, "conductivity_over_relaxation_time_by_axis_1e18_per_ohm_m_s": {"best conducting": {"300 K": [0.0093, 0.093, 0.91, 7.3], "600 K": [0.0056, 0.056, 0.54, 4.4], "900 K": [0.0039, 0.039, 0.38, 3.2]}, "second": {"300 K": [0.0017, 0.017, 0.17, 1.2], "600 K": [0.0011, 0.011, 0.1, 0.94], "900 K": [0.0012, 0.012, 0.12, 1.2]}, "third": {"300 K": [0.001, 0.01, 0.099, 0.71], "600 K": [0.00061, 0.006, 0.059, 0.44], "900 K": [0.00041, 0.0041, 0.04, 0.3]}}, "fermi_level_above_the_conduction_band_bottom_eV": {"300 K": [-0.16, -0.1, -0.04, 0.03], "600 K": [-0.37, -0.25, -0.13, 0.0], "900 K": [-0.59, -0.41, -0.23, -0.03]}, "conductivity_mass_in_electron_masses": {"300 K": [7.0, 7.0, 7.2, 9.2], "600 K": [12, 12, 12, 15], "900 K": [15, 15, 16, 18]}, "seebeck_mass_in_electron_masses": {"300 K": [5.0, 5.0, 4.9, 3.6], "600 K": [3.2, 3.2, 3.1, 2.5], "900 K": [2.7, 2.7, 2.6, 2.4]}, "highest_power_factor_over_relaxation_time_1e10_W_per_m_K2_s": {"300 K": 4.9, "600 K": 4.0, "900 K": 4.4}, "doping_at_that_power_factor_per_cm3": {"300 K": 4e+20, "600 K": 5e+20, "900 K": 7e+20}, "seebeck_coefficient_at_that_power_factor_microvolt_per_K": {"300 K": -191, "600 K": -200, "900 K": -195}, "gap_of_these_bands_eV": 3.56}, "ground_state": {"method": "r²SCAN+rVV10", "program": "dft", "energy_above_hull_meV_per_atom": 327, "magnetic_order": "none"}, "notes_on_the_results": {"notes": ["The electrons are so heavy that they may hop rather than move in bands, which the calculation assumes.", "The bands are r²SCAN's, corrected by a fit to HSE06's own levels at 37 k-points. Near the edges the fit misses a point that is left out of it by about 4 meV, on average.", "The bands have a gap of 3.56 eV.", "Within 0.3 eV of their bottom, the conduction bands have minima at the zone-boundary point k = (0.5, −0.5, 0) (one valley) and at the zone-boundary point k = (0.5, 0, 0) (one valley, 0.20 eV higher). Here k is in the reciprocal axes of the conventional cell. Valleys with a barrier of under 15 meV between them count as one. Where two bands cross, the interpolation can make the crossing look like a valley.", "The sums count the calculated bands' states within 1.2 eV of the band edges, with BoltzTraP2's limit on the Fermi function's argument (fd._FD_XMAX) set to 60. For the second set, our script finds the mean squared velocity at each energy in bins of 0.005 meV, on up to eight randomly shifted k-meshes.", "BoltzTraP2 interpolated the bands from 708 k-points that symmetry leaves distinct, and misses further points near the edges by about 1 meV. The crystal's lattice planes lie up to 9.0 Å apart, so each k-point near a band edge was put on a line of 16 across the zone, at right angles to those planes. As a check, the sums were repeated with lines of half as many, and with a Fourier series that is smoother from one line to the next, each time with other random shifts. That changes the given tables of Seebeck coefficients and conductivities by 1% or less, with a coefficient's size taken as at least 86 μV/K and at most 500.", "The remaining notes are on the crystal's structure and ground state.", "The crystal's relaxation moved far from the starting structure."]}, "run_times": {"this_property": ["r²SCAN single point, 2 runs (42 atoms): 11 s (24 k-points) and 20 s (96 k-points) on 16 vCPUs (AMD EPYC).", "r²SCAN single point with band energies, 3 runs (42 atoms, 24 k-points): from 12 s (bands at 30 k-points) to 23 s (bands at 118 k-points) on 16 vCPUs (AMD EPYC), summing to 52 s.", "r²SCAN+SOC single point with band energies, 3 runs (42 atoms, 24 k-points): from 14 s (bands at 7 k-points) to 37 s (bands at 67 k-points) on 16 vCPUs (AMD EPYC), summing to 82 s.", "Gaussian-process model of a hybrid's correction to the bands, 3 runs: 1 s each on 4 vCPUs (Intel Xeon), summing to 3 s.", "HSE06+SOC single point with band energies, 4 runs (42 atoms, 12 k-points, light settings): from 73 s to 1.9 min (both of those: bands at 9 k-points) on 32 vCPUs, summing to 6.7 min.", "r²SCAN+SOC single point with band energies, 8 runs (42 atoms, 24 k-points): from 49 s to 5.3 min (both of those: bands at 80 k-points) on 16 vCPUs (Intel Xeon), summing to 21 min.", "BoltzTraP2, band interpolation and Boltzmann transport, 3 runs (42 atoms, 9 bands): from 7 s (356 irreducible k-points) to 9 s (708 irreducible k-points) on 4 vCPUs (AMD EPYC), summing to 25 s.", "BoltzTraP2, band interpolation and search for valleys (42 atoms, 9 bands, 77 irreducible k-points): 2 s on 4 vCPUs (AMD EPYC).", "Together these used 9.9 vCPU-hours."]}}